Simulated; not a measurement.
{"formula": "SrPt2Al3", "space_group": "C2/m", "property": "Bader charges", "method": {"name": "r²SCAN, with Bader's analysis of the density", "program": "our DFT code", "known_error": "In our tests on over 100 crystals, our DFT code's and VASP's mean charges of an element differed by 0.01 e in the median, and by about 0.3 e at most, in perchlorates, where our DFT code's match a calculation with all the electrons."}, "notes": ["Sites are numbered by element in the order of the structure's list, and are given only where an element's atoms differ by 0.05 e or more.", "A Bader charge is not an oxidation state: in a salt it's usually smaller, and in an alloy it also counts how the atoms share the space.", "Our own script averages the atoms' charges, and gives any maximum of the density on a bond between two like atoms of a non-metal or metalloid to those atoms.", "Electrons between the atoms, as in an electride, count as an atom's unless the density has a maximum there.", "The values leave out spin–orbit coupling."], "values": {"mean_charges_e": {"Sr": 1.39, "Pt": -3.36, "Al": 1.78}, "charges_of_unlike_sites_e": {"Pt1": -3.88, "Pt2": -2.84, "Al1": 1.87, "Al2": 1.83, "Al3": 1.63}, "mean_basin_volumes_Å3": {"Sr": 19.6, "Pt": 37.4, "Al": 8.6}}, "structure": {"cell": {"a": 14.794, "b": 4.249, "c": 8.272, "beta": 112.18}, "sites": [["Sr", "4i", 0.1501, 0, 0.0793], ["Pt", "4i", 0.166, 0, 0.6244], ["Pt", "4i", 0.4844, 0, 0.8245], ["Al", "4i", 0.0192, 0, 0.3451], ["Al", "4i", 0.3225, 0, 0.5617], ["Al", "4i", 0.3871, 0, 0.288]], "relaxed_in": "r²SCAN", "starting_structure": "a calculated one from the Alexandria database"}, "ground_state": {"method": "r²SCAN", "program": "our DFT code", "energy_above_hull_meV_per_atom": 51, "magnetic_order": "none"}, "notes_on_the_results": {"notes": ["The remaining notes are on the crystal's structure and ground state.", "Another structure of this formula, one from Alexandria in space group C2/m too but with its atoms arranged differently, lies 8 meV per atom below the crystal."]}, "run_times": {"this_property": ["Our DFT code, r²SCAN single point with Bader charges (12 atoms, 432 k-points): 17 s on 16 vCPUs (Intel Xeon)."]}}